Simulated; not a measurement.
{"formula": "Ce3CuGeS7", "space_group": "P6_3", "property": "lattice thermal conductivity", "of": {"temperature_K": 600}, "method": {"name": "the phonons' Boltzmann equation with three-phonon, four-phonon and isotope scattering but none by spins, and wave-like tunnelling between branches, on forces from r²SCAN", "program": "The DFT code, phono3py 4.13 and FourPhonon 1.3, with our own scripts for the force constants", "known_error": "In our test of r²SCAN near 300 K on 7 crystals with such strongly damped phonons, it was typically a factor of 1.4 from the measured value, and mostly too low. None of those was a metal or a magnet, or held hydrogen."}, "notes": ["The crystal is taken as perfectly ordered, and any mixing of its elements on one kind of site, as in a solid solution, would usually lower the conductivity, and greatly if their masses differ widely.", "The conductivity is a mean over directions, for the perfect lattice as it is at 0 K, whether or not that survives to this temperature.", "The force constants were fitted to the forces in 58 randomly displaced supercells, with Born charges found by perturbation theory with PBEsol+U, on the crystal as relaxed in that, with a U of 4 eV on Ce.", "The forces are those of the ferromagnetic state that was calculated, at 0 K. Heat that the spins carry is left out, and so is their scattering of phonons. That scattering would lower the lattice's part, above all where the spins are disordered. In our test at 300 K, MnF₂, MnO and MnTe, and NiO and Fe₂O₃ with a U, came out at 0.7 to 1.4 times their measured conductivities, but Cr₂O₃ at 3.4 times.", "The strongest bonds set the cubic forces' share, which says little of a loosely held atom.", "The carriers' medians are weighted by the heat that each mode carries, and that of the free path needn't be the product of the other two. These medians follow whichever modes still carry the heat, so more scattering can raise them.", "Branches are counted from the lowest at each wavevector.", "The phonons' mesh has 275 wavevectors, and a listed mode's share of the heat is that of all its equivalent wavevectors together. The modes nearest Γ also stand for the longer waves that the mesh misses, so their shares, and those of the lowest frequencies, depend on the mesh.", "Tunnelling between branches is in the conductivity, and is left out of the shares of the heat and of the medians.", "An element's sites are numbered in the order in which the structure lists them.", "The heat capacity and the diffusivity too are the vibrations' alone.", "Wavevectors q are in the reciprocal axes of the conventional cell.", "The remaining notes are on the crystal's structure and ground state.", "r²SCAN leaves the 4f electron of trivalent Ce at the Fermi level, which can make an insulator a metal. A partly filled 4f shell has several states in r²SCAN, and a calculation can end in one that is up to 0.1 eV per atom above the lowest.", "r²SCAN can choose the wrong magnetic order, or give one to a crystal that really has none."], "caution": "Some of these results are doubtful; see the notes after them.", "values": {"conductivity_W_per_m_K": 1.2, "conductivity_by_axis_W_per_m_K": {"a": 1.1, "b": 1.1, "c": 1.4}, "isotopically_pure_conductivity_W_per_m_K": 1.2, "conductivity_in_100_nm_grains_W_per_m_K": 0.93, "conductivity_by_axis_within_one_100_nm_grain_W_per_m_K": {"a": 0.86, "b": 0.86, "c": 1.1}, "frequency_below_which_heat_is_carried_in_100_nm_grains_cm-1": {"50%": 42, "90%": 93}, "percent_of_heat_by_the_lowest_three_branches_in_100_nm_grains": 77, "lattice_thermal_diffusivity_mm2_per_s": 0.66, "isochoric_heat_capacity_MJ_per_m3_K": 1.81, "heat_carriers": {"median_free_path_nm": 24, "median_speed_km_per_s": 2.4, "median_lifetime_ps": 8.1, "percent_of_heat_capacity_that_carries_half_the_heat": 0.4}, "frequency_below_which_heat_is_carried_cm-1": {"50%": 36, "90%": 73}, "percent_of_heat_by_frequency_cm-1": {"0 to 40": 56, "40 to 60": 26, "60 to 80": 9, "80 to 100": 2, "100 to 120": 3, "over 120": 4}, "percent_of_heat_by_branch": {"1": 27, "2": 28, "3": 26, "4": 3, "5": 2, "6": 2, "7 to 72": 11}, "modes_that_carry_the_most_heat": [{"branch": 3, "at": "q = (1/5, 0, 0)", "equivalent_wavevectors": 6, "frequency_cm-1": 35, "speed_km_per_s": 4.3, "lifetime_ps": 13, "percent_of_heat": 8.6}, {"branch": 3, "at": "q = (1/5, 0, 1/11)", "equivalent_wavevectors": 12, "frequency_cm-1": 42, "speed_km_per_s": 4.3, "lifetime_ps": 8.1, "percent_of_heat": 8.0}, {"branch": 2, "at": "q = (1/5, 0, 1/11)", "equivalent_wavevectors": 12, "frequency_cm-1": 25, "speed_km_per_s": 2.5, "lifetime_ps": 16, "percent_of_heat": 5.9}, {"branch": 1, "at": "q = (1/5, 0, 1/11)", "equivalent_wavevectors": 12, "frequency_cm-1": 22, "speed_km_per_s": 2.4, "lifetime_ps": 18, "percent_of_heat": 5.6}, {"branch": 1, "at": "q = (1/5, 0, 0)", "equivalent_wavevectors": 6, "frequency_cm-1": 20, "speed_km_per_s": 2.6, "lifetime_ps": 22, "percent_of_heat": 5.2}, {"branch": 3, "at": "q = (0, 0, 1/11)", "equivalent_wavevectors": 2, "frequency_cm-1": 22, "speed_km_per_s": 4.3, "lifetime_ps": 33, "percent_of_heat": 4.6}, {"branch": 2, "at": "q = (1/5, 0, 0)", "equivalent_wavevectors": 6, "frequency_cm-1": 21, "speed_km_per_s": 2.6, "lifetime_ps": 20, "percent_of_heat": 4.5}, {"branch": 2, "at": "q = (1/5, 0, 2/11)", "equivalent_wavevectors": 12, "frequency_cm-1": 34, "speed_km_per_s": 2.4, "lifetime_ps": 10, "percent_of_heat": 2.5}], "heat_capacity_weighted_anharmonic_linewidth_percent_of_frequency": 4.2, "that_linewidth_without_four_phonon_scattering_percent": 2.4, "cubic_forces_at_classical_thermal_displacements_percent_of_harmonic": 26, "four_phonon_percent_of_heat_carrying_phonons_scattering": 8, "tunnelling_percent_of_conductivity": 17}, "structure": {"cell": {"a": 10.253, "c": 5.893}, "sites": [["Ce", "6c", 0.1285, 0.3569, 0], ["Cu", "2a", 0, 0, 0.032], ["Ge", "2b", "1/3", "2/3", 0.4169], ["S", "2b", "1/3", "2/3", 0.7883], ["S", "6c", 0.0896, 0.249, 0.5203], ["S", "6c", 0.1057, 0.5836, 0.2678]], "relaxed_in": "r²SCAN", "starting_structure": "a calculated one from the Materials Project"}, "ground_state": {"method": "r²SCAN", "program": "dft", "energy_above_hull_meV_per_atom": 0, "magnetic_order": "ferromagnetic", "kind_of_order_is_decided_in_this_method": false}, "notes_on_the_results": {"notes": ["The conductivity would be 8% higher without four-phonon scattering, and unchanged in the relaxation-time approximation.", "Our own correction for the longest sound waves, which phono3py's mesh samples poorly, gives 15% of the conductivity.", "The grains' walls are taken to scatter every phonon. The conductivity in grains includes 0.20 W/(m K) of tunnelling, which was calculated again with the walls' scattering added to the modes' widths. The values by axis within one grain include tunnelling.", "Tunnelling isn't calculated again for the mean values without four-phonon scattering and with one isotope of each element, but is held at 0.20 W/(m K).", "By the fitted force constants, the lowest optical mode at Γ is 51 cm⁻¹, moving the atoms mostly perpendicular to c, with 79% of its kinetic energy on Ce and 15% on S (11% on S2); and the lowest mode of the waves that double the cell, at M, is 43 cm⁻¹, moving the atoms mostly perpendicular to c, with 63% of its kinetic energy on Ce, 22% on S (13% on S2) and 10% on Cu. A mode can be low because its atoms are heavy, so these shares needn't show which atom is held most loosely.", "At 600 K its phonons are strongly damped. Heat then also shifts their frequencies, which is left out, and can change the value by a third or more.", "The fitted force constants give no imaginary phonon.", "Its stability wasn't tested further by a spectrum from frozen waves.", "The remaining notes are on the crystal's structure and ground state.", "The magnetic order is undecided, since the runs disagree on how the lowest states rank.", "Beside the open 4f shell of trivalent Ce, the gap in r²SCAN usually opens at the 4f levels, and one of this size was typically a third of HSE06's in our tests."]}, "run_times": {"this_property": ["Drawing of randomly displaced supercells: 2 s on 4 vCPUs (AMD EPYC).", "r²SCAN single point, 62 runs (spin-polarised): from 1.8 min (72 atoms, 3 k-points) to 30 min (120 atoms, 12 k-points) on 16 vCPUs (AMD EPYC), summing to 6.9 h.", "PBEsol+U single point, 4 runs (24 atoms, spin-polarised): from 56 s (16 k-points, light settings) to 6.9 min (36 k-points) on 4 vCPUs (AMD EPYC), summing to 12 min.", "PBEsol+U single point (24 atoms, 112 k-points, spin-polarised): 2.6 min on 16 vCPUs (AMD EPYC).", "PBEsol+U search for the lowest filling of the orbitals, 2 runs (24 atoms, 12 k-points, spin-polarised, light settings): 99 s to 2.1 min each on 4 vCPUs (AMD EPYC).", "PBEsol+U relaxation (24 atoms, 36 k-points, spin-polarised, 7 steps): 5.5 min on 16 vCPUs (AMD EPYC).", "PBEsol+U single point with band energies, 3 runs (24 atoms, 112 k-points, spin-polarised): from 78 s (bands at 14 k-points) to 2.3 min (bands at 37 k-points) on 16 vCPUs (AMD EPYC), summing to 5.7 min.", "PBEsol+U DFPT permittivity and Born charges with their ground state (24 atoms, 45 k-points, 288-point k-mesh for the field's response in a reduced basis, spin-polarised): 10 min on 32 vCPUs (Intel Xeon).", "phono3py and FourPhonon, phonon Boltzmann transport with three-phonon scattering and randomly sampled four-phonon processes, after a fit of force constants to given forces (24 atoms, 275 three-phonon q-points): 3.5 min on 16 vCPUs (Intel Xeon).", "Together these used 121 vCPU-hours."]}}